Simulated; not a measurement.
{"material": "amorphous SiO₂/largely crystalline HfO₂ with an oxide layer of 75% Mo and 25% Pb", "family": "dipole layers between amorphous silica and largely crystalline hafnia", "design": {"dopant": "Mo", "codopant": "Pb", "share": 25}, "added_cations_1e14_per_cm2": {"Mo": 5.44, "Pb": 1.81}, "method": "Learned potentials made this structure. NEP89 quenched the two films, and PET-MAD relaxed them, and then, with every mass set to 25 u, melted the middle of the stack at 5000 K, held it at 3200 K for 4.5 ps, cooled it to 1400 K in 9 ps and then to 100 K, and relaxed it. r²SCAN at 500 eV (PAW, Γ point, dipole correction) then relaxed it for up to 12 steps, towards 0.12 eV/Å. Atoms tagged 0 stayed where the potentials put them, and those tagged 2 moved as one body. The undoped stacks' and crystalline oxides' values were calculated beforehand in the DFT code, with the same PAW files. A threshold shift is the vacuum step of a blank, which is the same stack with a layer of HfO₂, less this stack's.", "check_against_measurements": "This method missed its check: for six elements, differences between mean shifts were 0.32 V off, where 0.25 was allowed and predicting no change gives 0.44. That supports a large change's direction, and not its size. The other quantities are unchecked. No measured shift was compared for Mo. No measured shift was compared for Pb.", "limits": "There is no silicon channel, gate metal or fixed charge, and the layer was put at the interface by hand. The potentials have no explicit long-range electrostatics. PET-MAD's energies favour large dipoles more than r²SCAN's do, so it probably exaggerates differences between layers. The slab's free faces can set its gap. The melt's height is fixed by an assumed volume for each oxide, which the added thickness mostly repeats.", "note": "This is one small glass. Its step scatters from glass to glass by 0.6 to 1.2 V, depending on the layer, so only the mean of many is a prediction. A state's shares are as the DFT code divides it among the atoms, and another division would give other shares.", "zero_of_the_shifts": "The blank only adds HfO₂ to HfO₂, which should shift nothing, yet its vacuum step lies 0.26 ± 0.05 V from that of the stack with no layer, for an unknown cause. So the zero of these shifts is unsure by about that much, and those from the blank were mostly more negative than the measured ones.", "threshold_shift_of_all_cells_V": {"mean": -0.467, "standard_error": 0.072, "cells": 124, "mean_from_the_stack_with_no_layer": -0.209}, "r2SCAN": {"vacuum_step_hafnia_less_silica_eV": -1.485, "slab_gap_eV": 2.578, "highest_filled_state_shares": {"O": 0.75, "Si": 0.03, "Hf": 0.0, "Mo": 0.02, "Pb": 0.21}, "lowest_empty_state_shares": {"O": 0.37, "Si": 0.0, "Hf": 0.04, "Mo": 0.58, "Pb": 0.0}, "threshold_shift_V": 0.738, "largest_force_left_eV_per_angstrom": 0.665, "dopants": {"Mo": {"effective_coordination_number": 3.99, "oxygen_bond_angstrom": 1.78, "share_of_its_oxygens_on_Si": 0.08, "share_of_its_oxygens_on_Hf": 0.48}, "Pb": {"effective_coordination_number": 3.37, "oxygen_bond_angstrom": 2.33, "share_of_its_oxygens_on_Si": 0.33, "share_of_its_oxygens_on_Hf": 0.0}}, "Si_O_Si_bridges": 46, "oxygens_on_one_Si": 4, "O_O_bonds": 0}, "structure_from_the_learned_potentials": {"cell_angstrom": [10.5, 10.5, 30.0], "elements": "O Si Si O Si Si O O O O O O O O Si Si O Si O O Si O Si O O O O O O O O O Si Si Si Si O Si O O O O O O O O O Si Si Si O O Si O Si Si Si O O Si O Si O O O O O O O O Si O O O O Hf O Hf Hf O O Hf O O Hf O O O O O O O O O Hf O O O O Hf Hf O Hf Hf Hf O O Hf O Hf O O Hf Hf Hf O Hf O Hf Hf O Hf O O O O O O O O O O O O Hf O O Hf O O Hf Hf O O O O O O O O Mo Mo Mo O O O O O O O O Mo O O Mo O Pb O Mo O O Pb", "tags": "0011110101001001111010101000011110000011100111111000010001011110000010012121122121112112222211121212122112222122222112121111111221211112222112121111111111111111111111111111", "positions_angstrom": [[3.792, 8.636, 7.412], [7.759, 6.128, 5.679], [8.987, 0.948, 8.971], [7.892, 0.498, 12.356], [0.014, 8.719, 8.667], [2.126, 9.597, 10.784], [2.529, 9.743, 5.483], [4.122, 5.229, 9.603], [0.84, 8.974, 7.286], [9.72, 7.306, 8.792], [9.82, 1.981, 7.815], [0.315, 0.647, 5.795], [9.467, 5.584, 12.262], [5.934, 2.507, 5.389], [5.158, 8.145, 8.153], [6.579, 10.254, 12.985], [8.094, 3.084, 11.454], [3.133, 1.27, 8.827], [5.97, 9.028, 12.076], [5.305, 6.587, 7.771], [1.071, 1.146, 12.752], [7.894, 6.068, 7.29], [4.829, 5.252, 11.071], [7.062, 10.428, 5.343], [6.374, 3.15, 9.42], [6.581, 5.103, 5.231], [7.075, 1.338, 7.541], [5.059, 8.904, 5.106], [7.426, 7.683, 5.27], [5.117, 8.371, 9.73], [3.279, 8.817, 11.604], [7.383, 0.861, 9.676], [7.447, 4.042, 10.322], [0.003, 4.905, 5.818], [1.467, 10.311, 6.568], [2.9, 5.617, 5.612], [6.392, 8.9, 7.411], [5.436, 4.038, 5.696], [3.989, 4.03, 11.76], [4.645, 6.694, 11.76], [9.687, 1.374, 10.367], [0.161, 3.307, 5.665], [8.515, 2.015, 5.492], [6.429, 5.071, 11.033], [1.121, 10.39, 11.746], [1.14, 8.738, 9.829], [2.838, 2.65, 9.659], [8.844, 1.672, 11.74], [6.182, 1.661, 8.814], [7.073, 1.446, 5.922], [10.377, 5.223, 7.417], [4.625, 1.343, 8.12], [3.629, 8.592, 5.776], [8.571, 4.861, 9.443], [6.535, 8.962, 5.772], [9.963, 1.967, 6.195], [4.356, 5.309, 8.036], [2.227, 2.201, 12.256], [9.2, 5.596, 5.097], [2.644, 3.306, 11.148], [3.056, 0.098, 9.908], [4.768, 8.255, 11.322], [9.404, 9.913, 8.669], [1.372, 5.433, 5.144], [4.016, 4.548, 5.025], [2.956, 5.472, 7.238], [5.168, 4.098, 7.312], [2.117, 0.875, 7.642], [10.09, 1.847, 12.795], [3.246, 7.139, 5.204], [9.157, 5.873, 8.27], [5.423, 0.769, 13.349], [4.285, 7.523, 24.975], [2.45, 8.297, 15.177], [0.788, 10.337, 24.93], [6.076, 0.144, 20.856], [4.253, 9.306, 21.363], [0.787, 3.718, 23.44], [4.288, 8.969, 23.453], [1.13, 3.657, 18.234], [6.039, 5.132, 22.958], [2.621, 5.417, 20.805], [7.589, 6.653, 20.824], [5.97, 9.201, 19.458], [4.286, 3.717, 23.442], [9.806, 1.607, 19.193], [7.4, 8.548, 17.309], [6.039, 10.382, 22.968], [0.786, 5.083, 24.915], [7.785, 10.337, 24.929], [7.789, 5.084, 24.915], [2.537, 5.131, 22.959], [7.687, 4.097, 21.331], [9.492, 6.884, 19.255], [2.546, 0.23, 20.879], [7.784, 2.279, 24.971], [1.186, 3.824, 21.11], [7.784, 7.524, 24.974], [9.518, 9.38, 19.277], [6.036, 6.379, 24.545], [7.843, 8.196, 19.386], [4.285, 2.277, 24.973], [0.787, 8.971, 23.455], [4.396, 5.75, 17.596], [7.795, 2.805, 19.635], [2.538, 2.602, 23.158], [9.537, 7.856, 23.163], [7.787, 8.97, 23.454], [9.536, 10.383, 22.973], [5.972, 5.419, 20.819], [6.036, 7.856, 23.162], [2.536, 10.384, 22.971], [9.536, 6.378, 24.545], [9.535, 1.136, 24.554], [2.536, 6.379, 24.545], [0.752, 9.195, 21.28], [0.741, 7.959, 19.601], [0.787, 2.279, 24.97], [9.58, 0.128, 20.854], [6.036, 1.132, 24.552], [5.79, 4.787, 16.575], [9.359, 5.585, 20.857], [2.569, 9.404, 19.361], [4.316, 1.274, 21.119], [2.501, 6.854, 19.4], [8.039, 2.953, 17.574], [7.891, 1.296, 21.007], [9.536, 2.604, 23.16], [4.291, 10.335, 24.927], [1.003, 8.139, 17.496], [4.288, 5.083, 24.915], [4.28, 6.583, 21.208], [0.732, 6.397, 21.053], [0.78, 1.252, 21.131], [4.216, 8.081, 19.734], [9.538, 5.131, 22.958], [6.035, 2.604, 23.159], [7.786, 3.718, 23.441], [2.537, 7.857, 23.163], [4.291, 3.966, 21.322], [4.436, 2.737, 19.694], [2.537, 1.134, 24.553], [7.834, 9.271, 21.242], [0.787, 7.523, 24.974], [4.91, 9.797, 16.101], [6.124, 4.007, 19.358], [1.445, 0.633, 14.212], [5.617, 2.002, 16.391], [1.439, 4.413, 11.103], [2.226, 0.069, 16.763], [2.499, 8.799, 16.784], [1.152, 4.582, 15.942], [0.645, 5.538, 12.405], [7.571, 3.244, 14.791], [9.556, 3.976, 19.732], [1.149, 4.99, 14.126], [10.28, 5.334, 16.563], [7.146, 9.467, 14.376], [2.502, 1.888, 19.454], [5.614, 6.605, 19.044], [3.57, 4.533, 18.984], [6.308, 8.757, 15.876], [2.737, 5.308, 16.463], [1.189, 7.114, 12.205], [6.805, 3.274, 16.305], [6.058, 1.539, 19.321], [3.914, 1.267, 14.834], [5.679, 7.217, 15.525], [0.707, 2.749, 19.628], [3.94, 7.821, 17.552], [1.029, 2.828, 15.836], [0.14, 0.754, 15.944]]}, "structure_after_r2SCAN": {"cell_angstrom": [10.5, 10.5, 30.0], "elements": "O Si Si O Si Si O O O O O O O O Si Si O Si O O Si O Si O O O O O O O O O Si Si Si Si O Si O O O O O O O O O Si Si Si O O Si O Si Si Si O O Si O Si O O O O O O O O Si O O O O Hf O Hf Hf O O Hf O O Hf O O O O O O O O O Hf O O O O Hf Hf O Hf Hf Hf O O Hf O Hf O O Hf Hf Hf O Hf O Hf Hf O Hf O O O O O O O O O O O O Hf O O Hf O O Hf Hf O O O O O O O O Mo Mo Mo O O O O O O O O Mo O O Mo O Pb O Mo O O Pb", "tags": "0011110101001001111010101000011110000011100111111000010001011110000010012121122121112112222211121212122112222122222112121111111221211112222112121111111111111111111111111111", "positions_angstrom": [[3.792, 8.636, 7.412], [7.759, 6.128, 5.679], [8.958, 0.94, 8.936], [7.911, 0.463, 12.298], [-0.033, 8.761, 8.645], [2.091, 9.68, 10.83], [2.529, 9.743, 5.483], [4.149, 5.253, 9.609], [0.84, 8.974, 7.286], [9.738, 7.31, 8.794], [9.82, 1.981, 7.815], [0.315, 0.647, 5.795], [9.534, 5.329, 12.438], [5.934, 2.507, 5.389], [5.158, 8.145, 8.153], [6.581, 10.293, 12.96], [8.103, 3.051, 11.404], [3.125, 1.307, 8.826], [5.9, 9.074, 12.097], [5.305, 6.587, 7.771], [1.083, 1.275, 12.808], [7.894, 6.068, 7.29], [4.868, 5.265, 11.07], [7.062, 10.428, 5.343], [6.373, 3.174, 9.396], [6.581, 5.103, 5.231], [7.075, 1.338, 7.541], [5.059, 8.904, 5.106], [7.426, 7.683, 5.27], [5.132, 8.382, 9.73], [3.222, 8.754, 11.525], [7.366, 0.881, 9.678], [7.459, 4.038, 10.306], [0.003, 4.905, 5.818], [1.467, 10.311, 6.568], [2.9, 5.617, 5.612], [6.392, 8.9, 7.411], [5.436, 4.038, 5.696], [4.038, 4.023, 11.737], [4.664, 6.702, 11.767], [9.702, 1.297, 10.336], [0.161, 3.307, 5.665], [8.515, 2.015, 5.492], [6.465, 5.08, 11.036], [1.224, 10.403, 11.974], [1.038, 8.976, 9.832], [2.835, 2.735, 9.589], [8.855, 1.642, 11.696], [6.175, 1.676, 8.809], [7.073, 1.446, 5.922], [10.377, 5.223, 7.417], [4.625, 1.343, 8.12], [3.629, 8.592, 5.776], [8.589, 4.869, 9.45], [6.535, 8.962, 5.772], [9.963, 1.967, 6.195], [4.356, 5.309, 8.036], [2.158, 2.324, 12.159], [9.2, 5.596, 5.097], [2.658, 3.402, 11.075], [3.03, 0.212, 9.992], [4.747, 8.264, 11.309], [9.309, 9.906, 8.56], [1.372, 5.433, 5.144], [4.016, 4.548, 5.025], [2.956, 5.472, 7.238], [5.168, 4.098, 7.312], [2.117, 0.875, 7.642], [10.066, 1.872, 12.769], [3.246, 7.139, 5.204], [9.157, 5.873, 8.27], [5.482, 0.869, 13.314], [4.41, 8.352, 25.109], [2.605, 9.016, 15.325], [0.912, 11.166, 25.064], [6.185, 0.94, 20.983], [4.387, 10.13, 21.489], [0.912, 4.547, 23.574], [4.412, 9.798, 23.587], [1.188, 4.236, 18.227], [6.164, 5.962, 23.092], [2.744, 6.226, 20.932], [7.71, 7.446, 20.926], [6.115, 9.971, 19.586], [4.411, 4.546, 23.576], [9.878, 2.387, 19.332], [7.594, 9.178, 17.4], [6.164, 11.212, 23.102], [0.911, 5.912, 25.049], [7.909, 11.166, 25.063], [7.914, 5.913, 25.049], [2.662, 5.96, 23.093], [7.831, 4.909, 21.458], [9.634, 7.674, 19.388], [2.658, 1.05, 21.018], [7.909, 3.108, 25.105], [1.275, 4.652, 21.184], [7.909, 8.353, 25.107], [9.636, 10.181, 19.419], [6.161, 7.208, 24.679], [7.99, 8.982, 19.524], [4.41, 3.106, 25.107], [0.912, 9.8, 23.589], [4.466, 6.543, 17.704], [7.9, 3.581, 19.742], [2.662, 3.432, 23.292], [9.662, 8.685, 23.297], [7.911, 9.799, 23.588], [9.66, 11.212, 23.107], [6.092, 6.213, 20.951], [6.161, 8.685, 23.296], [2.661, 11.213, 23.104], [9.661, 7.207, 24.679], [9.66, 1.965, 24.688], [2.661, 7.208, 24.679], [0.869, 10.02, 21.424], [0.867, 8.771, 19.755], [0.911, 3.108, 25.104], [9.683, 0.938, 20.994], [6.161, 1.961, 24.686], [5.595, 5.212, 16.779], [9.49, 6.363, 20.969], [2.671, 10.21, 19.517], [4.431, 2.092, 21.273], [2.617, 7.663, 19.533], [7.991, 3.569, 17.655], [7.992, 2.108, 21.145], [9.66, 3.433, 23.293], [4.415, 11.164, 25.061], [1.056, 8.996, 17.625], [4.412, 5.912, 25.049], [4.404, 7.398, 21.338], [0.853, 7.212, 21.192], [0.879, 2.078, 21.259], [4.338, 8.886, 19.873], [9.662, 5.96, 23.091], [6.16, 3.433, 23.293], [7.91, 4.547, 23.574], [2.662, 8.686, 23.297], [4.405, 4.782, 21.458], [4.527, 3.534, 19.834], [2.661, 1.963, 24.687], [7.96, 10.078, 21.384], [0.911, 8.352, 25.108], [5.22, 10.362, 16.124], [6.235, 4.786, 19.519], [1.494, 1.072, 14.337], [5.474, 2.451, 16.617], [1.558, 4.616, 11.063], [2.507, 0.846, 16.846], [2.592, 9.556, 16.924], [1.409, 5.274, 15.84], [0.673, 5.726, 12.314], [7.236, 3.716, 14.882], [9.663, 4.779, 19.794], [1.482, 5.688, 14.022], [10.374, 5.712, 16.349], [7.166, 9.532, 14.356], [2.606, 2.676, 19.612], [5.674, 7.356, 19.15], [3.625, 5.319, 19.132], [6.449, 9.165, 16.009], [2.726, 6.233, 16.61], [0.722, 7.336, 11.812], [6.634, 3.745, 16.467], [6.149, 2.321, 19.464], [4.066, 1.714, 14.742], [5.644, 7.633, 16.017], [0.794, 3.525, 19.732], [4.014, 8.669, 17.728], [1.661, 3.532, 15.739], [0.442, 1.653, 16.145]]}, "run_times": ["melt and quench of 2 cells with the learned potential PET-MAD, 64 runs (172 atoms): 2,298 to 9,386 s each on 4 vCPUs (AMD EPYC, Intel Xeon).", "r²SCAN relaxation, 128 runs (172 atoms): 112 to 1,208 s each on 16 vCPUs (AMD EPYC, Intel Xeon).", "HSE06 single point, 4 runs (172 atoms): 526 to 946 s each on 16 vCPUs (AMD EPYC, Intel Xeon)."]}